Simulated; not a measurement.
{"formula": "Ho2Cu(SO4)2(TeO3)2", "space_group": "P-1", "property": "infrared spectrum", "method": {"name": "r²SCAN, from the harmonic vibrations at Γ and the Born charges, with those charges from Berry phases, and with the electronic permittivity in HSE06", "program": "our DFT code", "known_error": "In our tests of r²SCAN on 200 measured infrared and Raman lines of 41 crystals, half of the frequencies were within 1.6% and nine in ten within 7%, soft ones worst, but no intensity was compared with a measurement; none of those tests used our PAW files with 4f in the core or was on a magnet."}, "notes": ["In our tests HSE06's electronic permittivity was 5% below the measured one in MnO, and 7 to 25% below PBEsol+U's in four oxides.", "By symmetry, the optical modes are 30Ag, seen in Raman spectra alone; and 30Au, seen in infrared spectra alone.", "Only a few kinds of bond are examined in naming a mode's motion, so it may also stretch others.", "The lines are at their harmonic, transverse frequencies. Stability away from Γ wasn't calculated. Intensities are areas, averaged over directions and for a mole of the formula as it's written. A relative one has the largest as 100, and is null where symmetry forbids the line. Only the main shares of the kinetic energy are given.", "The values leave out spin–orbit coupling.", "The remaining notes are on the crystal's structure and ground state.", "Ho is calculated as trivalent, with its 4f electrons held in the core, so their moment and levels are left out. Its PAW file is pslibrary's, regenerated with an added f projector that was set by agreement with VASP.", "The ground state's values with spin–orbit coupling are our DFT code's without it, plus the changes that VASP finds in r²SCAN, since our DFT code can't add it with our PAW files that hold 4f electrons in the core.", "r²SCAN can choose the wrong magnetic order, or give one to a crystal that really has none."], "caution": "Some of these results are doubtful; see the notes after them.", "structure": {"cell": {"a": 5.149, "b": 7.81, "c": 8.092, "alpha": 62.42, "beta": 74.06, "gamma": 85.23}, "sites": [["Ho", "2i", 0.0658, 0.2504, 0.5209], ["Cu", "1a", 0, 0, 0], ["Te", "2i", 0.4929, 0.7266, 0.1539], ["S", "2i", 0.2576, 0.7463, 0.7497], ["O", "2i", 0.1484, 0.584, 0.7374], ["O", "2i", 0.1423, 0.7427, 0.9374], ["O", "2i", 0.1761, 0.9219, 0.5929], ["O", "2i", 0.2521, 0.5586, 0.3896], ["O", "2i", 0.252, 0.9275, 0.158], ["O", "2i", 0.2708, 0.187, 0.7547], ["O", "2i", 0.4457, 0.26, 0.288]], "relaxed_in": "r²SCAN", "starting_structure": "a measured one from the Crystallography Open Database"}, "values": {"infrared_active_lines": 30, "strongest_line_cm-1": 1188, "its_intensity_km_per_mol": 2360, "total_intensity_km_per_mol": 14498, "highest_polar_longitudinal_frequency_cm-1": 1252, "lines": [{"frequency_cm-1": 75, "symmetry": "Ag", "relative_intensity": null, "raman_active": true, "kinetic_energy": "O 47%, Ho 35%"}, {"frequency_cm-1": 92, "symmetry": "Ag", "relative_intensity": null, "raman_active": true, "kinetic_energy": "Ho 51%, Te 33%"}, {"frequency_cm-1": 95, "symmetry": "Au", "relative_intensity": 1, "raman_active": false, "kinetic_energy": "Ho 26%, O 25%, Te 23%"}, {"frequency_cm-1": 101, "symmetry": "Au", "relative_intensity": 0, "raman_active": false, "kinetic_energy": "O 37%, Te 30%"}, {"frequency_cm-1": 106, "symmetry": "Ag", "relative_intensity": null, "raman_active": true, "kinetic_energy": "Te 49%, Ho 32%, O 19%"}, {"frequency_cm-1": 117, "symmetry": "Ag", "relative_intensity": null, "raman_active": true, "kinetic_energy": "O 54%, Ho 29%, Te 16%"}, {"frequency_cm-1": 125, "symmetry": "Au", "relative_intensity": 6, "raman_active": false, "kinetic_energy": "O 33%, Ho 28%"}, {"frequency_cm-1": 132, "symmetry": "Ag", "relative_intensity": null, "raman_active": true, "kinetic_energy": "Ho 34%, O 29%, Te 29%"}, {"frequency_cm-1": 137, "symmetry": "Ag", "relative_intensity": null, "raman_active": true, "kinetic_energy": "O 71%"}, {"frequency_cm-1": 138, "symmetry": "Au", "relative_intensity": 6, "raman_active": false, "kinetic_energy": "O 36%, Cu 28%, Ho 24%"}, {"frequency_cm-1": 152, "symmetry": "Ag", "relative_intensity": null, "raman_active": true, "kinetic_energy": "O 49%, Te 20%, Ho 17%"}, {"frequency_cm-1": 160, "symmetry": "Au", "relative_intensity": 12, "raman_active": false, "kinetic_energy": "O 60%, Ho 19%"}, {"frequency_cm-1": 165, "symmetry": "Au", "relative_intensity": 10, "raman_active": false, "kinetic_energy": "Cu 27%, O 25%, Te 23%"}, {"frequency_cm-1": 168, "symmetry": "Ag", "relative_intensity": null, "raman_active": true, "kinetic_energy": "Te 35%, Ho 29%, O 27%"}, {"frequency_cm-1": 173, "symmetry": "Ag", "relative_intensity": null, "raman_active": true, "kinetic_energy": "O 40%, Ho 28%, Te 25%"}, {"frequency_cm-1": 179, "symmetry": "Au", "relative_intensity": 6, "raman_active": false, "kinetic_energy": "O 50%, Cu 29%"}, {"frequency_cm-1": 187, "symmetry": "Au", "relative_intensity": 7, "raman_active": false, "kinetic_energy": "O 66%"}, {"frequency_cm-1": 191, "symmetry": "Au", "relative_intensity": 2, "raman_active": false, "kinetic_energy": "O 43%, Cu 27%"}, {"frequency_cm-1": 192, "symmetry": "Ag", "relative_intensity": null, "raman_active": true, "kinetic_energy": "O 89%", "motion": "turns SO₄ groups"}, {"frequency_cm-1": 197, "symmetry": "Ag", "relative_intensity": null, "raman_active": true, "kinetic_energy": "O 52%, Ho 19%, Te 15%"}, {"frequency_cm-1": 208, "symmetry": "Au", "relative_intensity": 10, "raman_active": false, "kinetic_energy": "O 56%, Ho 16%"}, {"frequency_cm-1": 212, "symmetry": "Au", "relative_intensity": 11, "raman_active": false, "kinetic_energy": "O 68%, Te 16%"}, {"frequency_cm-1": 214, "symmetry": "Ag", "relative_intensity": null, "raman_active": true, "kinetic_energy": "O 77%"}, {"frequency_cm-1": 228, "symmetry": "Au", "relative_intensity": 6, "raman_active": false, "kinetic_energy": "O 71%, Cu 16%", "motion": "turns SO₄ groups"}, {"frequency_cm-1": 230, "symmetry": "Ag", "relative_intensity": null, "raman_active": true, "kinetic_energy": "O 90%"}, {"frequency_cm-1": 254, "symmetry": "Au", "relative_intensity": 6, "raman_active": false, "kinetic_energy": "O 89%"}, {"frequency_cm-1": 271, "symmetry": "Ag", "relative_intensity": null, "raman_active": true, "kinetic_energy": "O 85%"}, {"frequency_cm-1": 285, "symmetry": "Au", "relative_intensity": 17, "raman_active": false, "kinetic_energy": "O 62%, Cu 31%"}, {"frequency_cm-1": 317, "symmetry": "Au", "relative_intensity": 20, "raman_active": false, "kinetic_energy": "O 69%, Cu 21%"}, {"frequency_cm-1": 330, "symmetry": "Ag", "relative_intensity": null, "raman_active": true, "kinetic_energy": "O 96%"}, {"frequency_cm-1": 371, "symmetry": "Ag", "relative_intensity": null, "raman_active": true, "kinetic_energy": "O 92%"}, {"frequency_cm-1": 395, "symmetry": "Au", "relative_intensity": 7, "raman_active": false, "kinetic_energy": "O 91%", "motion": "stretches Cu–O"}, {"frequency_cm-1": 398, "symmetry": "Au", "relative_intensity": 1, "raman_active": false, "kinetic_energy": "O 98%", "motion": "bends SO₄ groups"}, {"frequency_cm-1": 429, "symmetry": "Ag", "relative_intensity": null, "raman_active": true, "kinetic_energy": "O 99%", "motion": "bends SO₄ groups"}, {"frequency_cm-1": 435, "symmetry": "Ag", "relative_intensity": null, "raman_active": true, "kinetic_energy": "O 97%"}, {"frequency_cm-1": 443, "symmetry": "Au", "relative_intensity": 21, "raman_active": false, "kinetic_energy": "O 92%"}, {"frequency_cm-1": 461, "symmetry": "Ag", "relative_intensity": null, "raman_active": true, "kinetic_energy": "O 93%"}, {"frequency_cm-1": 492, "symmetry": "Au", "relative_intensity": 8, "raman_active": false, "kinetic_energy": "O 95%", "motion": "bends SO₄ groups"}, {"frequency_cm-1": 496, "symmetry": "Ag", "relative_intensity": null, "raman_active": true, "kinetic_energy": "O 99%", "motion": "bends SO₄ groups"}, {"frequency_cm-1": 497, "symmetry": "Au", "relative_intensity": 21, "raman_active": false, "kinetic_energy": "O 83%"}, {"frequency_cm-1": 577, "symmetry": "Au", "relative_intensity": 6, "raman_active": false, "kinetic_energy": "O 76%, S 24%", "motion": "bends SO₄ groups"}, {"frequency_cm-1": 592, "symmetry": "Ag", "relative_intensity": null, "raman_active": true, "kinetic_energy": "O 77%, S 23%", "motion": "bends SO₄ groups"}, {"frequency_cm-1": 598, "symmetry": "Au", "relative_intensity": 21, "raman_active": false, "kinetic_energy": "O 79%, S 19%", "motion": "bends SO₄ groups"}, {"frequency_cm-1": 598, "symmetry": "Ag", "relative_intensity": null, "raman_active": true, "kinetic_energy": "O 79%, S 21%", "motion": "bends SO₄ groups"}, {"frequency_cm-1": 612, "symmetry": "Au", "relative_intensity": 60, "raman_active": false, "kinetic_energy": "O 90%", "motion": "stretches Te–O"}, {"frequency_cm-1": 624, "symmetry": "Ag", "relative_intensity": null, "raman_active": true, "kinetic_energy": "O 93%", "motion": "stretches Te–O"}, {"frequency_cm-1": 659, "symmetry": "Au", "relative_intensity": 32, "raman_active": false, "kinetic_energy": "O 77%, S 21%", "motion": "bends SO₄ groups"}, {"frequency_cm-1": 660, "symmetry": "Ag", "relative_intensity": null, "raman_active": true, "kinetic_energy": "O 76%, S 24%", "motion": "bends SO₄ groups"}, {"frequency_cm-1": 691, "symmetry": "Au", "relative_intensity": 45, "raman_active": false, "kinetic_energy": "O 90%", "motion": "stretches Te–O"}, {"frequency_cm-1": 703, "symmetry": "Ag", "relative_intensity": null, "raman_active": true, "kinetic_energy": "O 92%", "motion": "stretches Te–O"}, {"frequency_cm-1": 750, "symmetry": "Au", "relative_intensity": 21, "raman_active": false, "kinetic_energy": "O 94%", "motion": "stretches Te–O"}, {"frequency_cm-1": 767, "symmetry": "Ag", "relative_intensity": null, "raman_active": true, "kinetic_energy": "O 94%", "motion": "stretches Te–O"}, {"frequency_cm-1": 992, "symmetry": "Au", "relative_intensity": 15, "raman_active": false, "kinetic_energy": "O 94%", "motion": "stretches S–O"}, {"frequency_cm-1": 1009, "symmetry": "Ag", "relative_intensity": null, "raman_active": true, "kinetic_energy": "O 99%", "motion": "stretches S–O symmetrically"}, {"frequency_cm-1": 1052, "symmetry": "Au", "relative_intensity": 57, "raman_active": false, "kinetic_energy": "O 63%, S 37%", "motion": "stretches S–O antisymmetrically"}, {"frequency_cm-1": 1083, "symmetry": "Ag", "relative_intensity": null, "raman_active": true, "kinetic_energy": "O 59%, S 41%", "motion": "stretches S–O antisymmetrically"}, {"frequency_cm-1": 1116, "symmetry": "Ag", "relative_intensity": null, "raman_active": true, "kinetic_energy": "O 58%, S 42%", "motion": "stretches S–O antisymmetrically"}, {"frequency_cm-1": 1124, "symmetry": "Au", "relative_intensity": 80, "raman_active": false, "kinetic_energy": "O 58%, S 42%", "motion": "stretches S–O antisymmetrically"}, {"frequency_cm-1": 1179, "symmetry": "Ag", "relative_intensity": null, "raman_active": true, "kinetic_energy": "O 56%, S 44%", "motion": "stretches S–O antisymmetrically"}, {"frequency_cm-1": 1188, "symmetry": "Au", "relative_intensity": 100, "raman_active": false, "kinetic_energy": "O 55%, S 44%", "motion": "stretches S–O antisymmetrically"}]}, "ground_state": {"method": "r²SCAN", "program": "our DFT code", "energy_above_hull_meV_per_atom": 0, "magnetic_order_without_4f_moments": "antiferromagnetic"}, "notes_on_the_results": {"notes": ["The second strongest line, at 1124 cm⁻¹, is 80% as strong as the strongest, so a small error could make them change places.", "The Born charges, as means over directions and each element's atoms, are 4.15 for Ho, 1.98 for Cu, 3.77 for Te, 3.81 for S and −1.82 for O. A line's dipole needn't follow from the mean Born charges, since their principal values run from 1.54 to 2.40 for Cu, from 2.59 to 4.48 for Te and from −3.36 to −0.90 for O.", "The remaining notes are on the crystal's structure and ground state.", "Without a U, the gap in r²SCAN of a compound with moments on an open d shell can be several times too narrow."]}, "run_times": {"this_property": ["Our DFT code, r²SCAN finite-difference Γ-point phonons with their ground state (42 atoms, 32 k-points, spin-polarised): 4.1 h on 16 vCPUs (AMD EPYC).", "Our DFT code, r²SCAN single point with Berry-phase polarisation, 64 runs (42 atoms, 48 k-points, spin-polarised): 38 s to 1.7 min each on 16 vCPUs, summing to 80 min.", "Our DFT code, HSE06 single point (42 atoms, 12 k-points, spin-polarised): 20 min on 16 vCPUs (AMD EPYC).", "Our DFT code, HSE06 DFPT permittivity and Born charges with their ground state (42 atoms, 12 k-points, spin-polarised): 42 min on 32 vCPUs (AMD EPYC).", "Together these used 115 vCPU-hours."]}}